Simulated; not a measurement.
{"formula": "RbLaCdO3", "space_group": "P2_1/m", "property": "band gap", "method": {"name": "HSE06, without phonons or spin–orbit coupling, but for the values that name the coupling", "program": "dft", "known_error": "In our tests on 31 oxides and halides of Zn, Cd, Ga, In, Ge, Sn or Sb, HSE06's gap was nearly always narrower than the measured one, by 0.55 eV on average."}, "notes": ["HSE06's band edges were sought on its k-mesh, at points where the ground state's bands lie at or near their edges, and where its own levels pointed to a narrower gap. So a place that symmetry doesn't fix is usually taken from those bands, and is only rough.", "Coordinates of k are in the reciprocal axes of the conventional cell."], "values": {"band_gap_eV": 3.61, "gap_type": "indirect", "valence_top_at": "near k = (0.36, 0.34, −0.1)", "conduction_bottom_at": "Γ", "least_direct_gap_eV": 3.71, "least_direct_gap_at": "Γ", "band_gap_with_spin_orbit_eV": 3.6}, "structure": {"cell": {"a": 6.808, "b": 3.798, "c": 9.468, "beta": 103.21}, "sites": [["Rb", "2e", 0.1327, 0.25, 0.1846], ["La", "2e", 0.3781, 0.25, 0.8373], ["Cd", "2e", 0.8104, 0.25, 0.4585], ["O", "2e", 0.0492, 0.25, 0.6451], ["O", "2e", 0.5439, 0.25, 0.299], ["O", "2e", 0.6903, 0.25, 0.0131]], "relaxed_in": "r²SCAN", "starting_structure": "a calculated one from the Alexandria database"}, "ground_state": {"method": "r²SCAN", "program": "dft", "energy_above_hull_meV_per_atom": 88, "band_gap_eV": 2.67, "magnetic_order": "none"}, "notes_on_the_results": {"notes": ["The gap with spin–orbit coupling is HSE06's, less the 0.01 eV that the coupling takes from the gap in r²SCAN on this structure."]}, "run_times": {"this_property": ["HSE06 single point with band energies (12 atoms, 50 k-points, bands at 9 k-points): 30 s on 16 vCPUs (Intel Xeon).", "r²SCAN+SOC single point with band energies (12 atoms, 36 k-points, with a search for the band edges over many further k-points): 17 s on 16 vCPUs (Intel Xeon).", "Together these used 13 vCPU-minutes.", "Of these, the runs added for a study of the band edges with spin–orbit coupling (methods run: r²SCAN+SOC) used 4.5 vCPU-minutes.", "A calculation may also rest on runs that weren't added for it."]}}